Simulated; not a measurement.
{"material": "PdZn on SiGe(001)", "family": "metallic compounds on silicon and germanium", "design": {"semiconductor": "SiGe", "face": "(001)", "contact": "PdZn"}, "name": "PdZn on SiGe(001)", "semiconductor": "SiGe", "semiconductor_face": "(001)", "contact": "PdZn", "contact_structure": "relaxed from COD 1538775", "contact_space_group": "P4/mmm", "spin": "none, so any magnetic order is left out", "terminating_element": null, "segregated_element": null, "method": "Periodic cells of alternating semiconductor and contact, each with two interfaces and its own orientation of the contact, which takes the strain. The learned potential PET-MAD chose each cell's endings and arrangement. Our DFT code then relaxed all but the semiconductor's middle in r²SCAN (PAW, 480 eV). A barrier joins r²SCAN's Fermi level to the bulk's HSE06 band edges through the electrostatic potential in that middle, with spin–orbit coupling in the valence edge. It and the interface energy are means of the cell's two interfaces. The interface energy is against the bulk semiconductor and the strained contact, whose strain energy is the learned potential's, at the chemical potentials given, which are in the middle of any range that is left free, and against the pure element for any added atoms. That with no reservoir has each cell at the potentials that favour it least, of those that the two crystals allow. A relaxation has settled once its forces are under 0.12 eV/Å and the next step promises under 0.03 eV, or once they are under 0.35 eV/Å and two steps have gained under 0.03 eV.", "check_against_measurements": {"summary": "This method failed its comparison with measurements on such contacts. Against published barriers of 12 compound contacts on Si and Ge, half of them sputtered nitrides and most with one reading, it was 0.30 eV off (root mean square). The difference between two contacts was 0.36 eV off, which is worse than the 0.26 eV of predicting none, and had the right sign in only 7 of 18 pairs that differ by 0.2 eV or more. Three of the nitrides, including the worst miss, had an amorphous layer at the interface, which the calculation lacks, but it fails without them too. SiGe and interface energies are unchecked. So these values are this method's, and aren't known to be a real contact's.", "properties": {}}, "notes": ["every interface is clean and at 0 K; the search lets the outer 3 to 4 Å of each crystal mix, which for a reactive metal can take up most or all of the contact, as that may be only 11 Å thick", "the search is short and can miss the lowest arrangement, and the barriers have no image lowering or band bending", "the k-mesh is shifted to leave out the zone's centre, so states at a band's very edge aren't sampled; a negative barrier means that the Fermi level lies in the band, and its size is rough", "VASP supplied the band edges' small steps from the k-mesh to the true extrema, and the spin–orbit shift", "SiGe is an ordered crystal, which stands for the alloy with equal parts"], "electron_barrier_eV": 0.75, "hole_barrier_eV": 0.28, "hse06_band_gap_eV": 1.03, "interface_energy_J_per_m2": 0.72, "interface_energy_with_no_reservoir_J_per_m2": 1.33, "values_are": "means over the cells", "cells_without_a_result": 0, "barrier_standard_error_eV": 0.07, "barrier_standard_error_is": "from the 0.14 eV by which such a contact's cells usually scatter", "chemical_potentials_against_the_elements_eV": {"Si": 0.01, "Ge": 0.01, "Pd": -0.6, "Zn": -0.6}, "cells": [{"contact_face": "(001)", "contact_strains_percent": [-3.8, -3.8], "area_angstrom2": 61.5, "formula": "Ge32Pd40Si36Zn32", "electron_barrier_eV": 0.71, "hole_barrier_eV": 0.32, "interface_energy_J_per_m2": 0.4, "k_mesh": [4, 4, 1], "largest_force_eV_per_angstrom": 0.01, "relaxation_settled": true, "thickest_mixed_layer_angstrom": 0.0, "contact_atoms": 72, "contact_atoms_over_3.6_angstrom_from_the_semiconductors": 48, "structure_from_the_learned_potential": {"lattice_angstrom": [[7.841, 0.0, 0.0], [0.0, 7.841, 0.0], [-1.955, -1.969, 39.552]], "species": ["Zn", "Zn", "Zn", "Zn", "Zn", "Zn", "Zn", "Zn", "Pd", "Pd", "Pd", "Pd", "Pd", "Pd", "Pd", "Pd", "Si", "Si", "Si", "Si", "Ge", "Ge", "Ge", "Ge", "Si", "Si", "Si", "Si", "Ge", "Ge", "Ge", "Ge", "Si", "Si", "Si", "Si", "Ge", "Ge", "Ge", "Ge", "Si", "Si", "Si", "Si", "Ge", "Ge", "Ge", "Ge", "Si", "Si", "Si", "Si", "Ge", "Ge", "Ge", "Ge", "Si", "Si", "Si", "Si", "Ge", "Ge", "Ge", "Ge", "Si", "Si", "Si", "Si", "Ge", "Ge", "Ge", "Ge", "Si", "Si", "Si", "Si", "Ge", "Ge", "Ge", "Ge", "Si", "Si", "Si", "Si", "Pd", "Pd", "Pd", "Pd", "Pd", "Pd", "Pd", "Pd", "Zn", "Zn", "Zn", "Zn", "Zn", "Zn", "Zn", "Zn", "Pd", "Pd", "Pd", "Pd", "Pd", "Pd", "Pd", "Pd", "Zn", "Zn", "Zn", "Zn", "Zn", "Zn", "Zn", "Zn", "Pd", "Pd", "Pd", "Pd", "Pd", "Pd", "Pd", "Pd", "Zn", "Zn", "Zn", "Zn", "Zn", "Zn", "Zn", "Zn", "Pd", "Pd", "Pd", "Pd", "Pd", "Pd", "Pd", "Pd"], "cartesian_positions_angstrom": [[3.921, 3.925, -15.176], [7.842, 3.925, -15.176], [3.921, 7.846, -15.176], [7.842, 7.846, -15.176], [5.881, 5.886, -15.123], [1.961, 5.886, -15.123], [1.961, 1.965, -15.123], [5.881, 1.965, -15.122], [7.842, 5.883, -13.342], [3.922, 5.883, -13.342], [3.922, 1.962, -13.342], [7.843, 1.962, -13.342], [1.96, 3.923, -13.304], [5.881, 3.923, -13.304], [1.96, 7.844, -13.304], [5.881, 7.844, -13.304], [3.92, 3.924, -11.859], [3.92, 7.844, -11.859], [7.841, 3.924, -11.859], [7.841, 7.844, -11.859], [7.842, 5.885, -10.414], [7.842, 1.964, -10.414], [3.921, 1.964, -10.414], [3.922, 5.885, -10.414], [1.961, 1.965, -9.037], [5.882, 5.886, -9.036], [5.882, 1.965, -9.037], [1.961, 5.886, -9.036], [5.882, 3.924, -7.638], [1.961, 7.845, -7.638], [1.961, 3.925, -7.638], [5.882, 7.845, -7.638], [3.921, 3.922, -6.244], [3.921, 0.002, -6.244], [0.0, 3.922, -6.244], [0.0, 0.001, -6.244], [3.921, 5.881, -4.852], [3.921, 1.96, -4.852], [0.0, 5.881, -4.852], [0.0, 1.96, -4.852], [5.881, 1.96, -3.465], [5.881, 5.881, -3.465], [1.96, 1.96, -3.465], [1.96, 5.881, -3.465], [5.881, 3.921, -2.079], [5.881, 0.0, -2.079], [1.96, 3.921, -2.079], [1.96, 0.0, -2.079], [0.0, 0.0, -0.693], [0.0, 3.921, -0.693], [3.921, 0.0, -0.693], [3.921, 3.921, -0.693], [0.0, 1.96, 0.693], [0.0, 5.881, 0.693], [3.921, 1.96, 0.693], [3.921, 5.881, 0.693], [1.96, 5.881, 2.079], [1.96, 1.96, 2.079], [5.881, 5.881, 2.079], [5.881, 1.96, 2.079], [1.96, 0.0, 3.465], [1.96, 3.921, 3.465], [5.881, 0.0, 3.465], [5.881, 3.921, 3.465], [3.921, 3.921, 4.852], [3.921, 0.0, 4.852], [7.841, 3.921, 4.852], [7.841, 0.0, 4.852], [3.921, 5.88, 6.245], [3.921, 1.959, 6.245], [7.841, 5.88, 6.246], [7.841, 1.959, 6.246], [1.96, 1.956, 7.642], [5.88, 5.877, 7.643], [5.88, 1.956, 7.643], [1.96, 5.877, 7.642], [1.961, 3.915, 9.019], [1.961, 7.836, 9.02], [5.882, 7.836, 9.02], [5.881, 3.915, 9.02], [3.918, 7.838, 10.463], [7.839, 7.838, 10.463], [3.918, 3.918, 10.463], [-0.002, 3.918, 10.463], [3.918, 1.957, 11.906], [3.918, 5.878, 11.906], [-0.002, 1.957, 11.906], [-0.002, 5.878, 11.906], [5.879, 3.917, 11.94], [5.879, 7.838, 11.942], [1.958, 7.838, 11.942], [1.958, 3.917, 11.943], [5.88, 5.878, 13.724], [5.88, 1.958, 13.724], [1.96, 5.879, 13.724], [1.96, 1.958, 13.724], [7.84, 7.84, 13.776], [3.921, 3.919, 13.776], [3.92, 7.84, 13.776], [7.84, 3.919, 13.776], [3.922, 5.877, 15.517], [1.961, 3.917, 15.526], [3.922, 1.957, 15.517], [1.961, 7.837, 15.526], [0.001, 5.877, 15.517], [5.882, 3.917, 15.526], [0.001, 1.957, 15.517], [5.882, 7.837, 15.526], [5.883, 5.879, 17.298], [3.922, 3.918, 17.3], [5.883, 1.958, 17.298], [3.923, 7.839, 17.3], [1.963, 5.878, 17.298], [0.002, 3.918, 17.3], [1.963, 1.958, 17.298], [0.002, 7.839, 17.3], [3.924, 5.877, 19.076], [1.964, 3.916, 19.076], [3.924, 1.956, 19.076], [1.964, 7.837, 19.076], [0.003, 5.877, 19.076], [5.884, 3.916, 19.076], [0.003, 1.956, 19.076], [5.884, 7.837, 19.076], [5.886, 5.878, 20.854], [3.925, 3.918, 20.856], [5.886, 1.958, 20.854], [3.925, 7.839, 20.856], [1.965, 5.878, 20.854], [0.004, 3.918, 20.856], [1.965, 1.958, 20.854], [0.005, 7.839, 20.856], [3.926, 5.876, 22.635], [1.966, 3.916, 22.626], [3.926, 1.956, 22.635], [1.966, 7.837, 22.626], [0.006, 5.876, 22.635], [5.886, 3.916, 22.626], [0.006, 1.956, 22.635], [5.886, 7.837, 22.626]]}, "structure_relaxed_in_r2scan": {"lattice_angstrom": [[7.841, 0.0, 0.0], [0.0, 7.841, 0.0], [-1.955, -1.967, 39.555]], "species": ["Zn", "Zn", "Zn", "Zn", "Zn", "Zn", "Zn", "Zn", "Pd", "Pd", "Pd", "Pd", "Pd", "Pd", "Pd", "Pd", "Si", "Si", "Si", "Si", "Ge", "Ge", "Ge", "Ge", "Si", "Si", "Si", "Si", "Ge", "Ge", "Ge", "Ge", "Si", "Si", "Si", "Si", "Ge", "Ge", "Ge", "Ge", "Si", "Si", "Si", "Si", "Ge", "Ge", "Ge", "Ge", "Si", "Si", "Si", "Si", "Ge", "Ge", "Ge", "Ge", "Si", "Si", "Si", "Si", "Ge", "Ge", "Ge", "Ge", "Si", "Si", "Si", "Si", "Ge", "Ge", "Ge", "Ge", "Si", "Si", "Si", "Si", "Ge", "Ge", "Ge", "Ge", "Si", "Si", "Si", "Si", "Pd", "Pd", "Pd", "Pd", "Pd", "Pd", "Pd", "Pd", "Zn", "Zn", "Zn", "Zn", "Zn", "Zn", "Zn", "Zn", "Pd", "Pd", "Pd", "Pd", "Pd", "Pd", "Pd", "Pd", "Zn", "Zn", "Zn", "Zn", "Zn", "Zn", "Zn", "Zn", "Pd", "Pd", "Pd", "Pd", "Pd", "Pd", "Pd", "Pd", "Zn", "Zn", "Zn", "Zn", "Zn", "Zn", "Zn", "Zn", "Pd", "Pd", "Pd", "Pd", "Pd", "Pd", "Pd", "Pd"], "cartesian_positions_angstrom": [[3.92, 3.922, -15.17], [7.84, 3.922, -15.17], [3.92, 7.843, -15.17], [7.84, 7.843, -15.17], [5.88, 5.883, -15.111], [1.959, 5.883, -15.111], [1.959, 1.962, -15.11], [5.88, 1.962, -15.11], [7.841, 5.882, -13.342], [3.92, 5.882, -13.342], [3.92, 1.962, -13.342], [7.841, 1.962, -13.342], [1.96, 3.922, -13.3], [5.88, 3.922, -13.3], [1.96, 7.843, -13.3], [5.88, 7.843, -13.3], [3.92, 3.922, -11.861], [3.92, 7.842, -11.861], [7.84, 3.922, -11.861], [7.84, 7.842, -11.861], [7.841, 5.882, -10.423], [7.841, 1.961, -10.424], [3.92, 1.961, -10.424], [3.92, 5.882, -10.424], [1.96, 1.961, -9.035], [5.881, 5.882, -9.034], [5.881, 1.961, -9.035], [1.96, 5.882, -9.035], [5.881, 3.921, -7.644], [1.96, 7.842, -7.644], [1.96, 3.921, -7.644], [5.881, 7.842, -7.644], [3.921, 3.921, -6.246], [3.921, 0.0, -6.246], [0.0, 3.921, -6.246], [0.0, 0.0, -6.246], [3.921, 5.881, -4.852], [3.921, 1.96, -4.852], [0.0, 5.881, -4.852], [0.0, 1.96, -4.852], [5.881, 1.96, -3.465], [5.881, 5.881, -3.465], [1.96, 1.96, -3.465], [1.96, 5.881, -3.465], [5.881, 3.921, -2.079], [5.881, 0.0, -2.079], [1.96, 3.921, -2.079], [1.96, 0.0, -2.079], [0.0, 0.0, -0.693], [0.0, 3.921, -0.693], [3.921, 0.0, -0.693], [3.921, 3.921, -0.693], [0.0, 1.96, 0.693], [0.0, 5.881, 0.693], [3.921, 1.96, 0.693], [3.921, 5.881, 0.693], [1.96, 5.881, 2.079], [1.96, 1.96, 2.079], [5.881, 5.881, 2.079], [5.881, 1.96, 2.079], [1.96, 0.0, 3.465], [1.96, 3.921, 3.465], [5.881, 0.0, 3.465], [5.881, 3.921, 3.465], [3.921, 3.921, 4.852], [3.921, 0.0, 4.852], [7.841, 3.921, 4.852], [7.841, 0.0, 4.852], [3.92, 5.881, 6.25], [3.92, 1.96, 6.25], [7.84, 5.881, 6.25], [7.84, 1.96, 6.25], [1.96, 1.958, 7.64], [5.88, 5.878, 7.64], [5.88, 1.958, 7.64], [1.96, 5.878, 7.64], [1.96, 3.918, 9.028], [1.96, 7.839, 9.028], [5.88, 7.839, 9.028], [5.88, 3.918, 9.029], [3.92, 7.838, 10.465], [7.841, 7.838, 10.465], [3.92, 3.917, 10.465], [-0.0, 3.917, 10.465], [3.92, 1.957, 11.904], [3.92, 5.877, 11.904], [-0.0, 1.957, 11.904], [-0.0, 5.877, 11.904], [5.88, 3.917, 11.944], [5.88, 7.838, 11.945], [1.96, 7.838, 11.945], [1.96, 3.917, 11.946], [5.881, 5.877, 13.714], [5.881, 1.957, 13.714], [1.96, 5.877, 13.714], [1.96, 1.956, 13.714], [7.841, 7.838, 13.773], [3.921, 3.917, 13.773], [3.921, 7.838, 13.773], [7.841, 3.917, 13.773], [3.921, 5.877, 15.514], [1.961, 3.917, 15.532], [3.921, 1.956, 15.514], [1.961, 7.837, 15.533], [0.001, 5.877, 15.514], [5.881, 3.917, 15.533], [0.001, 1.956, 15.514], [5.881, 7.837, 15.532], [5.882, 5.877, 17.303], [3.922, 3.916, 17.295], [5.882, 1.956, 17.303], [3.922, 7.837, 17.295], [1.962, 5.877, 17.303], [0.002, 3.916, 17.295], [1.962, 1.956, 17.303], [0.001, 7.837, 17.295], [3.923, 5.876, 19.078], [1.962, 3.916, 19.079], [3.923, 1.956, 19.078], [1.962, 7.837, 19.078], [0.002, 5.876, 19.078], [5.883, 3.916, 19.078], [0.002, 1.956, 19.078], [5.883, 7.837, 19.079], [5.884, 5.876, 20.862], [3.924, 3.916, 20.855], [5.884, 1.956, 20.862], [3.924, 7.837, 20.855], [1.964, 5.876, 20.862], [0.003, 3.916, 20.855], [1.964, 1.956, 20.862], [0.003, 7.837, 20.855], [3.924, 5.876, 22.644], [1.964, 3.916, 22.625], [3.924, 1.955, 22.644], [1.964, 7.836, 22.625], [0.004, 5.876, 22.644], [5.885, 3.916, 22.625], [0.004, 1.955, 22.644], [5.885, 7.836, 22.625]]}}, {"contact_face": "(001)", "contact_strains_percent": [1.4, 1.4], "area_angstrom2": 76.9, "formula": "Ge40Pd47Si46Zn36", "electron_barrier_eV": 0.7, "hole_barrier_eV": 0.34, "interface_energy_J_per_m2": 0.87, "k_mesh": [4, 4, 1], "largest_force_eV_per_angstrom": 0.06, "relaxation_settled": true, "thickest_mixed_layer_angstrom": 0.8, "contact_atoms": 83, "contact_atoms_over_3.6_angstrom_from_the_semiconductors": 53, "structure_from_the_learned_potential": {"lattice_angstrom": [[3.921, 7.841, 0.0], [-7.841, 3.921, 0.0], [1.857, -2.128, 38.905]], "species": ["Pd", "Pd", "Pd", "Pd", "Pd", "Pd", "Pd", "Pd", "Pd", "Zn", "Zn", "Zn", "Zn", "Zn", "Zn", "Zn", "Zn", "Zn", "Pd", "Pd", "Pd", "Pd", "Pd", "Pd", "Pd", "Pd", "Pd", "Si", "Si", "Si", "Si", "Si", "Pd", "Ge", "Ge", "Ge", "Ge", "Ge", "Si", "Si", "Si", "Si", "Si", "Ge", "Ge", "Ge", "Ge", "Ge", "Si", "Si", "Si", "Si", "Si", "Ge", "Ge", "Ge", "Ge", "Ge", "Si", "Si", "Si", "Si", "Si", "Ge", "Ge", "Ge", "Ge", "Ge", "Si", "Si", "Si", "Si", "Si", "Ge", "Ge", "Ge", "Ge", "Ge", "Si", "Si", "Si", "Si", "Si", "Ge", "Ge", "Ge", "Ge", "Ge", "Si", "Si", "Si", "Si", "Si", "Ge", "Ge", "Ge", "Ge", "Ge", "Si", "Si", "Si", "Si", "Si", "Ge", "Ge", "Ge", "Ge", "Ge", "Pd", "Si", "Si", "Si", "Si", "Si", "Si", "Pd", "Pd", "Pd", "Pd", "Pd", "Pd", "Pd", "Pd", "Pd", "Zn", "Zn", "Zn", "Zn", "Zn", "Zn", "Zn", "Zn", "Zn", "Pd", "Pd", "Pd", "Pd", "Pd", "Pd", "Pd", "Pd", "Pd", "Zn", "Zn", "Zn", "Zn", "Zn", "Zn", "Zn", "Zn", "Zn", "Pd", "Pd", "Pd", "Pd", "Pd", "Pd", "Pd", "Pd", "Pd", "Zn", "Zn", "Zn", "Zn", "Zn", "Zn", "Zn", "Zn", "Zn"], "cartesian_positions_angstrom": [[0.878, 4.658, -16.834], [-0.438, 2.046, -16.803], [-4.311, 7.224, -16.782], [-0.411, 8.588, -16.766], [-2.97, 9.854, -16.775], [-1.737, 5.97, -16.742], [-5.587, 4.614, -16.765], [2.166, 7.294, -16.772], [-3.034, 3.331, -16.711], [-7.557, 3.999, -15.259], [-5.002, 9.207, -15.253], [-6.321, 6.579, -15.21], [-1.037, 4.043, -15.161], [0.171, 6.676, -15.138], [-2.325, 7.929, -15.082], [-3.656, 5.242, -15.053], [-2.411, 1.427, -15.056], [-4.927, 2.585, -14.968], [2.261, 7.269, -13.674], [-4.417, 7.25, -13.675], [0.879, 4.736, -13.576], [-0.301, 2.027, -13.551], [-3.195, 9.864, -13.543], [-5.685, 4.504, -13.423], [-2.78, 3.427, -13.32], [-1.716, 6.093, -13.306], [-0.91, 8.794, -12.599], [0.388, 6.904, -12.273], [-7.701, 3.952, -12.017], [-0.701, 3.897, -11.988], [-3.086, 7.965, -11.888], [-4.19, 4.194, -11.666], [1.686, 8.932, -11.579], [0.042, 2.026, -10.536], [-3.852, 9.846, -10.502], [-4.146, 2.162, -10.428], [-3.818, 6.136, -10.386], [-0.038, 5.636, -10.338], [-1.993, 1.894, -9.161], [2.005, 5.797, -9.095], [-5.849, 5.98, -9.071], [-2.039, 9.836, -8.946], [-1.945, 5.898, -8.943], [1.952, 7.806, -7.708], [-1.976, 3.859, -7.676], [-5.882, 3.997, -7.646], [1.97, 3.934, -7.6], [-1.944, 7.862, -7.575], [0.036, 7.842, -6.242], [-3.919, 3.921, -6.255], [-3.916, 7.837, -6.218], [-0.018, 0.012, -6.271], [-0.021, 3.914, -6.254], [-3.921, 1.96, -4.852], [-3.921, 5.881, -4.852], [-3.921, 9.802, -4.852], [0.0, 1.96, -4.852], [0.0, 5.881, -4.852], [1.96, 5.881, -3.465], [-1.96, 1.96, -3.465], [-1.96, 5.881, -3.465], [-1.96, 9.802, -3.465], [-5.881, 5.881, -3.465], [1.96, 7.841, -2.079], [-1.96, 3.921, -2.079], [-1.96, 7.841, -2.079], [-5.881, 3.921, -2.079], [1.96, 3.921, -2.079], [-3.921, 7.841, -0.693], [0.0, 0.0, -0.693], [0.0, 3.921, -0.693], [0.0, 7.841, -0.693], [-3.921, 3.921, -0.693], [-3.921, 9.802, 0.693], [0.0, 1.96, 0.693], [0.0, 5.881, 0.693], [-3.921, 1.96, 0.693], [-3.921, 5.881, 0.693], [-1.96, 5.881, 2.079], [-1.96, 9.802, 2.079], [-5.881, 5.881, 2.079], [1.96, 5.881, 2.079], [-1.96, 1.96, 2.079], [-1.96, 7.841, 3.465], [-5.881, 3.921, 3.465], [1.96, 3.921, 3.465], [1.96, 7.841, 3.465], [-1.96, 3.921, 3.465], [0.0, 3.921, 4.852], [0.0, 7.841, 4.852], [-3.921, 3.921, 4.852], [-3.921, 7.841, 4.852], [0.0, 0.0, 4.852], [-0.001, 5.866, 6.222], [-3.952, 1.952, 6.233], [-3.92, 5.879, 6.284], [-3.894, 9.804, 6.247], [-0.03, 1.975, 6.241], [1.96, 5.904, 7.586], [-2.007, 1.974, 7.62], [-1.908, 5.897, 7.674], [-1.95, 9.795, 7.695], [-5.944, 5.844, 7.683], [-5.633, 7.866, 8.904], [-2.238, 3.936, 8.994], [2.009, 7.834, 8.981], [-1.69, 7.831, 9.083], [-5.961, 3.915, 9.118], [0.667, 2.274, 10.389], [-3.655, 7.697, 10.417], [-4.019, 11.536, 10.548], [0.258, 8.124, 10.578], [-4.149, 4.272, 10.674], [-1.502, 3.149, 11.101], [1.777, 4.477, 11.197], [-4.006, 9.484, 11.917], [-3.636, 2.269, 11.939], [-1.585, 7.721, 12.045], [-4.809, 6.395, 12.037], [1.175, 6.594, 12.222], [-6.193, 3.849, 12.282], [-1.044, 1.094, 12.37], [-2.491, 4.979, 12.376], [0.1, 3.877, 12.712], [-1.831, 9.664, 13.823], [-0.619, 5.951, 13.969], [-6.925, 5.728, 13.965], [2.224, 4.521, 13.981], [-3.158, 7.112, 13.986], [0.743, 8.427, 13.995], [-4.411, 4.45, 14.012], [3.424, 7.065, 14.026], [-1.93, 3.088, 14.064], [0.15, 3.833, 15.592], [1.427, 6.437, 15.601], [-1.144, 1.199, 15.608], [-6.37, 3.796, 15.624], [-3.75, 9.06, 15.632], [-5.069, 6.45, 15.624], [-2.484, 5.138, 15.629], [-3.833, 2.498, 15.651], [-1.197, 7.787, 15.66], [-0.526, 5.796, 17.231], [2.118, 4.48, 17.24], [-3.135, 7.095, 17.284], [-1.83, 3.175, 17.221], [0.816, 1.858, 17.226], [-4.438, 4.489, 17.271], [0.793, 8.395, 17.243], [3.418, 7.082, 17.245], [-1.841, 9.714, 17.308], [0.139, 3.825, 18.812], [-5.091, 6.44, 18.91], [-2.47, 5.127, 18.891], [-1.162, 1.215, 18.825], [-6.398, 3.835, 18.909], [-3.775, 2.519, 18.887], [1.444, 6.438, 18.845], [-3.789, 9.052, 18.929], [-1.162, 7.744, 18.901], [-0.498, 5.77, 20.492], [2.06, 4.496, 20.498], [-3.106, 7.093, 20.533], [-1.79, 3.15, 20.493], [0.747, 1.888, 20.502], [-4.424, 4.461, 20.52], [0.826, 8.401, 20.487], [3.379, 7.119, 20.495], [-1.81, 9.702, 20.532]]}, "structure_relaxed_in_r2scan": {"lattice_angstrom": [[3.921, 7.841, 0.0], [-7.841, 3.921, 0.0], [1.852, -2.115, 38.941]], "species": ["Pd", "Pd", "Pd", "Pd", "Pd", "Pd", "Pd", "Pd", "Pd", "Zn", "Zn", "Zn", "Zn", "Zn", "Zn", "Zn", "Zn", "Zn", "Pd", "Pd", "Pd", "Pd", "Pd", "Pd", "Pd", "Pd", "Pd", "Si", "Si", "Si", "Si", "Si", "Pd", "Ge", "Ge", "Ge", "Ge", "Ge", "Si", "Si", "Si", "Si", "Si", "Ge", "Ge", "Ge", "Ge", "Ge", "Si", "Si", "Si", "Si", "Si", "Ge", "Ge", "Ge", "Ge", "Ge", "Si", "Si", "Si", "Si", "Si", "Ge", "Ge", "Ge", "Ge", "Ge", "Si", "Si", "Si", "Si", "Si", "Ge", "Ge", "Ge", "Ge", "Ge", "Si", "Si", "Si", "Si", "Si", "Ge", "Ge", "Ge", "Ge", "Ge", "Si", "Si", "Si", "Si", "Si", "Ge", "Ge", "Ge", "Ge", "Ge", "Si", "Si", "Si", "Si", "Si", "Ge", "Ge", "Ge", "Ge", "Ge", "Pd", "Si", "Si", "Si", "Si", "Si", "Si", "Pd", "Pd", "Pd", "Pd", "Pd", "Pd", "Pd", "Pd", "Pd", "Zn", "Zn", "Zn", "Zn", "Zn", "Zn", "Zn", "Zn", "Zn", "Pd", "Pd", "Pd", "Pd", "Pd", "Pd", "Pd", "Pd", "Pd", "Zn", "Zn", "Zn", "Zn", "Zn", "Zn", "Zn", "Zn", "Zn", "Pd", "Pd", "Pd", "Pd", "Pd", "Pd", "Pd", "Pd", "Pd", "Zn", "Zn", "Zn", "Zn", "Zn", "Zn", "Zn", "Zn", "Zn"], "cartesian_positions_angstrom": [[0.886, 4.642, -16.832], [-0.435, 2.04, -16.779], [-4.313, 7.216, -16.78], [-0.404, 8.573, -16.768], [-2.961, 9.842, -16.78], [-1.736, 5.953, -16.745], [-5.584, 4.617, -16.746], [2.175, 7.282, -16.774], [-3.016, 3.331, -16.689], [-7.55, 3.989, -15.24], [-4.992, 9.201, -15.241], [-6.317, 6.579, -15.177], [-1.017, 4.047, -15.13], [0.178, 6.656, -15.126], [-2.312, 7.906, -15.072], [-3.649, 5.232, -15.035], [-2.403, 1.408, -15.061], [-4.927, 2.59, -14.978], [2.278, 7.274, -13.66], [-4.399, 7.24, -13.661], [0.911, 4.746, -13.543], [-0.298, 2.048, -13.526], [-3.179, 9.844, -13.555], [-5.678, 4.499, -13.414], [-2.792, 3.374, -13.33], [-1.706, 6.07, -13.283], [-0.875, 8.834, -12.611], [0.395, 6.928, -12.254], [-7.67, 3.938, -12.014], [-0.732, 3.931, -11.979], [-3.076, 7.988, -11.876], [-4.168, 4.163, -11.644], [1.712, 8.887, -11.538], [0.003, 2.046, -10.53], [-3.845, 9.86, -10.484], [-4.114, 2.16, -10.384], [-3.831, 6.142, -10.412], [-0.05, 5.649, -10.328], [-2.009, 1.899, -9.108], [2.0, 5.808, -9.078], [-5.855, 5.982, -9.076], [-2.03, 9.823, -8.928], [-1.968, 5.904, -8.94], [1.945, 7.805, -7.69], [-1.978, 3.876, -7.661], [-5.884, 3.992, -7.652], [1.963, 3.938, -7.601], [-1.959, 7.857, -7.564], [0.024, 7.838, -6.234], [-3.927, 3.924, -6.25], [-3.926, 7.834, -6.215], [-0.015, 0.012, -6.266], [-0.017, 3.918, -6.248], [-3.921, 1.96, -4.852], [-3.921, 5.881, -4.852], [-3.921, 9.802, -4.852], [0.0, 1.96, -4.852], [0.0, 5.881, -4.852], [1.96, 5.881, -3.465], [-1.96, 1.96, -3.465], [-1.96, 5.881, -3.465], [-1.96, 9.802, -3.465], [-5.881, 5.881, -3.465], [1.96, 7.841, -2.079], [-1.96, 3.921, -2.079], [-1.96, 7.841, -2.079], [-5.881, 3.921, -2.079], [1.96, 3.921, -2.079], [-3.921, 7.841, -0.693], [0.0, 0.0, -0.693], [0.0, 3.921, -0.693], [0.0, 7.841, -0.693], [-3.921, 3.921, -0.693], [-3.921, 9.802, 0.693], [0.0, 1.96, 0.693], [0.0, 5.881, 0.693], [-3.921, 1.96, 0.693], [-3.921, 5.881, 0.693], [-1.96, 5.881, 2.079], [-1.96, 9.802, 2.079], [-5.881, 5.881, 2.079], [1.96, 5.881, 2.079], [-1.96, 1.96, 2.079], [-1.96, 7.841, 3.465], [-5.881, 3.921, 3.465], [1.96, 3.921, 3.465], [1.96, 7.841, 3.465], [-1.96, 3.921, 3.465], [0.0, 3.921, 4.852], [0.0, 7.841, 4.852], [-3.921, 3.921, 4.852], [-3.921, 7.841, 4.852], [0.0, 0.0, 4.852], [-0.002, 5.869, 6.212], [-3.947, 1.952, 6.23], [-3.901, 5.884, 6.275], [-3.896, 9.804, 6.248], [-0.041, 1.975, 6.236], [1.954, 5.908, 7.572], [-2.014, 1.972, 7.622], [-1.894, 5.907, 7.667], [-1.946, 9.797, 7.684], [-5.929, 5.841, 7.62], [-5.663, 7.843, 8.884], [-2.243, 3.951, 8.994], [2.003, 7.825, 8.989], [-1.694, 7.845, 9.098], [-5.952, 3.934, 9.088], [0.659, 2.254, 10.384], [-3.702, 7.702, 10.368], [-3.996, 11.532, 10.497], [0.266, 8.14, 10.584], [-4.149, 4.287, 10.637], [-1.499, 3.135, 11.088], [1.784, 4.5, 11.17], [-3.997, 9.502, 11.87], [-3.66, 2.29, 11.929], [-1.61, 7.765, 12.018], [-4.816, 6.364, 12.032], [1.161, 6.59, 12.232], [-6.195, 3.834, 12.295], [-1.036, 1.089, 12.35], [-2.47, 4.987, 12.361], [0.12, 3.874, 12.686], [-1.839, 9.658, 13.812], [-0.625, 5.954, 13.951], [-6.918, 5.729, 13.945], [2.236, 4.52, 13.959], [-3.16, 7.125, 13.969], [0.739, 8.44, 13.975], [-4.398, 4.446, 13.997], [3.432, 7.051, 13.995], [-1.925, 3.1, 14.047], [0.154, 3.829, 15.589], [1.429, 6.437, 15.574], [-1.139, 1.195, 15.56], [-6.374, 3.795, 15.597], [-3.754, 9.054, 15.63], [-5.069, 6.444, 15.615], [-2.487, 5.155, 15.629], [-3.832, 2.507, 15.64], [-1.193, 7.79, 15.649], [-0.518, 5.794, 17.23], [2.117, 4.485, 17.239], [-3.13, 7.109, 17.296], [-1.832, 3.17, 17.212], [0.813, 1.856, 17.222], [-4.445, 4.482, 17.275], [0.809, 8.398, 17.23], [3.411, 7.079, 17.239], [-1.846, 9.718, 17.309], [0.135, 3.82, 18.84], [-5.09, 6.44, 18.912], [-2.468, 5.129, 18.894], [-1.158, 1.22, 18.829], [-6.403, 3.839, 18.925], [-3.778, 2.516, 18.9], [1.44, 6.439, 18.863], [-3.784, 9.062, 18.956], [-1.147, 7.749, 18.917], [-0.502, 5.768, 20.521], [2.061, 4.492, 20.522], [-3.099, 7.094, 20.552], [-1.799, 3.145, 20.52], [0.75, 1.887, 20.531], [-4.429, 4.457, 20.545], [0.843, 8.416, 20.52], [3.375, 7.127, 20.522], [-1.806, 9.712, 20.57]]}}, {"contact_face": "(100)", "contact_strains_percent": [-0.7, -3.8], "area_angstrom2": 92.2, "formula": "Ge54Pd50Si60Zn40", "electron_barrier_eV": 0.76, "hole_barrier_eV": 0.27, "interface_energy_J_per_m2": 0.75, "k_mesh": [6, 2, 1], "largest_force_eV_per_angstrom": 0.071, "relaxation_settled": true, "thickest_mixed_layer_angstrom": 0.0, "contact_atoms": 90, "contact_atoms_over_3.6_angstrom_from_the_semiconductors": 59, "structure_from_the_learned_potential": {"lattice_angstrom": [[3.921, 3.921, 0.0], [-11.762, 11.762, 0.0], [-5.143, 5.163, 39.845]], "species": ["Pd", "Pd", "Pd", "Pd", "Pd", "Pd", "Pd", "Pd", "Pd", "Pd", "Zn", "Zn", "Zn", "Zn", "Zn", "Zn", "Zn", "Zn", "Zn", "Zn", "Pd", "Pd", "Pd", "Pd", "Pd", "Pd", "Pd", "Pd", "Pd", "Pd", "Si", "Si", "Si", "Si", "Si", "Si", "Ge", "Ge", "Ge", "Ge", "Ge", "Ge", "Si", "Si", "Si", "Si", "Si", "Si", "Ge", "Ge", "Ge", "Ge", "Ge", "Ge", "Si", "Si", "Si", "Si", "Si", "Si", "Ge", "Ge", "Ge", "Ge", "Ge", "Ge", "Si", "Si", "Si", "Si", "Si", "Si", "Ge", "Ge", "Ge", "Ge", "Ge", "Ge", "Si", "Si", "Si", "Si", "Si", "Si", "Ge", "Ge", "Ge", "Ge", "Ge", "Ge", "Si", "Si", "Si", "Si", "Si", "Si", "Ge", "Ge", "Ge", "Ge", "Ge", "Ge", "Si", "Si", "Si", "Si", "Si", "Si", "Ge", "Ge", "Ge", "Ge", "Ge", "Ge", "Si", "Si", "Si", "Si", "Si", "Si", "Ge", "Ge", "Ge", "Ge", "Ge", "Ge", "Si", "Si", "Si", "Si", "Si", "Si", "Ge", "Ge", "Ge", "Ge", "Ge", "Ge", "Si", "Si", "Si", "Si", "Si", "Si", "Pd", "Pd", "Pd", "Pd", "Pd", "Pd", "Pd", "Pd", "Pd", "Pd", "Zn", "Zn", "Zn", "Zn", "Zn", "Zn", "Zn", "Zn", "Zn", "Zn", "Pd", "Pd", "Pd", "Pd", "Pd", "Pd", "Pd", "Pd", "Pd", "Pd", "Zn", "Zn", "Zn", "Zn", "Zn", "Zn", "Zn", "Zn", "Zn", "Zn", "Pd", "Pd", "Pd", "Pd", "Pd", "Pd", "Pd", "Pd", "Pd", "Pd", "Zn", "Zn", "Zn", "Zn", "Zn", "Zn", "Zn", "Zn", "Zn", "Zn"], "cartesian_positions_angstrom": [[-2.026, 7.882, -16.451], [-1.74, 3.685, -16.372], [-6.348, 8.269, -16.263], [0.214, 5.646, -16.344], [-3.989, 5.926, -16.405], [2.525, 3.33, -16.125], [-8.9, 10.815, -16.144], [-4.393, 10.229, -16.208], [0.56, 1.373, -16.065], [-6.942, 12.776, -16.039], [-3.88, 3.862, -14.893], [-4.124, 8.029, -14.887], [0.323, 3.611, -14.757], [-1.912, 5.827, -14.834], [-4.593, 12.378, -14.784], [2.243, 5.567, -14.72], [-2.175, 9.975, -14.827], [-6.546, 10.413, -14.672], [-7.186, 14.915, -14.494], [-9.093, 13.012, -14.441], [-8.813, 10.62, -13.399], [-1.852, 3.814, -13.214], [-2.035, 7.897, -13.248], [0.118, 5.787, -13.177], [-6.212, 8.139, -13.291], [-3.994, 5.938, -13.233], [-4.268, 10.11, -13.208], [0.298, 1.628, -13.061], [2.326, 3.553, -13.073], [-6.671, 12.486, -13.093], [-4.394, 12.193, -12.028], [-4.128, 7.982, -11.947], [-3.919, 3.923, -11.874], [0.181, 3.788, -11.876], [-10.76, 11.5, -11.824], [-8.268, 11.728, -11.42], [-4.035, 9.984, -10.563], [-3.959, 5.955, -10.504], [0.04, 5.836, -10.468], [0.129, 1.846, -10.455], [-7.77, 13.774, -10.322], [-7.885, 9.765, -10.192], [-2.033, 9.843, -9.163], [-1.968, 5.896, -9.127], [-1.898, 1.936, -9.112], [2.003, 2.031, -8.99], [-5.853, 9.79, -9.003], [-5.9, 13.669, -8.85], [-1.971, 7.868, -7.723], [-1.957, 3.925, -7.71], [-5.861, 7.808, -7.655], [1.954, 3.976, -7.608], [-9.796, 11.799, -7.6], [-5.889, 11.698, -7.537], [-7.811, 7.834, -6.23], [-7.858, 11.755, -6.203], [-0.006, 7.846, -6.292], [-3.902, 7.834, -6.264], [-0.003, 0.015, -6.23], [-0.025, 3.932, -6.253], [-7.841, 9.802, -4.852], [-7.841, 13.722, -4.852], [-3.921, 5.881, -4.852], [-3.921, 9.802, -4.852], [0.0, 1.96, -4.852], [0.0, 5.881, -4.852], [-5.881, 5.881, -3.465], [-5.881, 9.802, -3.465], [1.96, 5.881, -3.465], [-1.96, 5.881, -3.465], [-9.802, 9.802, -3.465], [1.96, 1.96, -3.465], [-5.881, 7.841, -2.079], [-5.881, 11.762, -2.079], [-1.96, 3.921, -2.079], [-1.96, 7.841, -2.079], [-9.802, 11.762, -2.079], [1.96, 3.921, -2.079], [0.0, 7.841, -0.693], [-3.921, 7.841, -0.693], [0.0, 0.0, -0.693], [0.0, 3.921, -0.693], [-3.921, 11.762, -0.693], [-7.841, 11.762, -0.693], [-3.921, 5.881, 0.693], [-3.921, 9.802, 0.693], [0.0, 1.96, 0.693], [0.0, 5.881, 0.693], [-7.841, 9.802, 0.693], [-7.841, 13.722, 0.693], [1.96, 5.881, 2.079], [-1.96, 5.881, 2.079], [-9.802, 9.802, 2.079], [1.96, 1.96, 2.079], [-5.881, 5.881, 2.079], [-5.881, 9.802, 2.079], [-1.96, 3.921, 3.465], [-1.96, 7.841, 3.465], [-9.802, 11.762, 3.465], [1.96, 3.921, 3.465], [-5.881, 7.841, 3.465], [-5.881, 11.762, 3.465], [0.0, 0.0, 4.852], [0.0, 3.921, 4.852], [-3.921, 11.762, 4.852], [-7.841, 11.762, 4.852], [0.0, 7.841, 4.852], [-3.921, 7.841, 4.852], [-0.024, 1.967, 6.265], [0.027, 5.871, 6.263], [-7.866, 9.801, 6.222], [-7.879, 13.727, 6.243], [-3.883, 5.874, 6.242], [-3.899, 9.801, 6.223], [-5.885, 9.802, 7.559], [-9.834, 9.828, 7.608], [-1.93, 9.773, 7.605], [1.926, 1.984, 7.663], [-1.925, 5.844, 7.658], [1.961, 5.87, 7.718], [-5.932, 11.756, 8.934], [-5.841, 7.844, 8.929], [-1.905, 7.818, 9.015], [-9.856, 11.774, 9.03], [1.972, 3.899, 9.138], [-1.965, 3.922, 9.13], [-3.927, 11.761, 10.22], [-7.875, 11.783, 10.363], [-3.891, 7.816, 10.344], [-7.807, 15.6, 10.556], [-3.952, 3.98, 10.537], [0.002, 3.902, 10.544], [-7.889, 9.767, 11.6], [-3.888, 9.825, 11.588], [-7.669, 13.585, 11.931], [-4.101, 6.001, 11.891], [-0.041, 5.908, 11.884], [0.075, 1.903, 11.912], [-5.886, 9.8, 12.807], [-5.55, 13.269, 13.35], [-2.106, 6.058, 13.278], [-6.248, 6.375, 13.335], [-9.656, 13.517, 13.345], [1.974, 5.839, 13.298], [-5.145, 11.098, 14.556], [-4.206, 6.221, 14.55], [-6.646, 8.522, 14.562], [0.08, 1.855, 14.661], [-2.238, 8.163, 14.582], [-0.086, 5.96, 14.584], [-7.563, 13.359, 14.643], [-9.536, 11.428, 14.68], [2.043, 3.814, 14.686], [-2.047, 3.998, 14.609], [-4.519, 8.526, 15.931], [-7.223, 11.035, 15.988], [-2.662, 10.378, 16.048], [-9.071, 9.186, 16.102], [-7.632, 15.43, 16.275], [-0.033, 3.941, 16.257], [-4.144, 4.161, 16.169], [-9.577, 13.479, 16.331], [1.924, 5.902, 16.312], [-2.198, 6.117, 16.223], [-4.888, 10.754, 17.413], [-6.81, 8.758, 17.418], [-4.421, 6.379, 17.547], [-7.311, 13.171, 17.602], [-0.182, 6.056, 17.809], [0.082, 1.86, 17.831], [-9.294, 11.241, 17.666], [-2.442, 8.312, 17.61], [-2.136, 4.09, 17.845], [2.037, 3.826, 17.87], [-0.07, 3.986, 19.379], [-9.456, 13.373, 19.206], [-7.009, 10.909, 18.956], [-4.664, 8.584, 18.937], [-2.364, 6.27, 19.232], [1.883, 5.94, 19.382], [-7.503, 15.322, 19.198], [-5.04, 12.878, 18.964], [-2.709, 10.537, 18.943], [-0.398, 8.238, 19.226], [0.144, 1.801, 20.748], [-9.166, 11.115, 20.509], [-6.781, 8.734, 20.445], [-4.563, 6.514, 20.593], [-2.237, 4.185, 20.826], [2.103, 3.763, 20.779], [-7.197, 13.067, 20.473], [-4.825, 10.697, 20.45], [-2.596, 8.468, 20.607], [-0.282, 6.149, 20.845], [-0.053, 3.966, 22.316], [-9.359, 13.27, 22.031], [-6.991, 10.906, 21.911], [-4.701, 8.617, 22.103], [-2.473, 6.375, 22.238], [1.898, 5.92, 22.304], [-7.402, 15.229, 22.038], [-5.027, 12.866, 21.909], [-2.741, 10.579, 22.105], [-0.505, 8.341, 22.236]]}, "structure_relaxed_in_r2scan": {"lattice_angstrom": [[3.921, 3.921, 0.0], [-11.762, 11.762, 0.0], [-5.142, 5.161, 39.82]], "species": ["Pd", "Pd", "Pd", "Pd", "Pd", "Pd", "Pd", "Pd", "Pd", "Pd", "Zn", "Zn", "Zn", "Zn", "Zn", "Zn", "Zn", "Zn", "Zn", "Zn", "Pd", "Pd", "Pd", "Pd", "Pd", "Pd", "Pd", "Pd", "Pd", "Pd", "Si", "Si", "Si", "Si", "Si", "Si", "Ge", "Ge", "Ge", "Ge", "Ge", "Ge", "Si", "Si", "Si", "Si", "Si", "Si", "Ge", "Ge", "Ge", "Ge", "Ge", "Ge", "Si", "Si", "Si", "Si", "Si", "Si", "Ge", "Ge", "Ge", "Ge", "Ge", "Ge", "Si", "Si", "Si", "Si", "Si", "Si", "Ge", "Ge", "Ge", "Ge", "Ge", "Ge", "Si", "Si", "Si", "Si", "Si", "Si", "Ge", "Ge", "Ge", "Ge", "Ge", "Ge", "Si", "Si", "Si", "Si", "Si", "Si", "Ge", "Ge", "Ge", "Ge", "Ge", "Ge", "Si", "Si", "Si", "Si", "Si", "Si", "Ge", "Ge", "Ge", "Ge", "Ge", "Ge", "Si", "Si", "Si", "Si", "Si", "Si", "Ge", "Ge", "Ge", "Ge", "Ge", "Ge", "Si", "Si", "Si", "Si", "Si", "Si", "Ge", "Ge", "Ge", "Ge", "Ge", "Ge", "Si", "Si", "Si", "Si", "Si", "Si", "Pd", "Pd", "Pd", "Pd", "Pd", "Pd", "Pd", "Pd", "Pd", "Pd", "Zn", "Zn", "Zn", "Zn", "Zn", "Zn", "Zn", "Zn", "Zn", "Zn", "Pd", "Pd", "Pd", "Pd", "Pd", "Pd", "Pd", "Pd", "Pd", "Pd", "Zn", "Zn", "Zn", "Zn", "Zn", "Zn", "Zn", "Zn", "Zn", "Zn", "Pd", "Pd", "Pd", "Pd", "Pd", "Pd", "Pd", "Pd", "Pd", "Pd", "Zn", "Zn", "Zn", "Zn", "Zn", "Zn", "Zn", "Zn", "Zn", "Zn"], "cartesian_positions_angstrom": [[-2.03, 7.88, -16.432], [-1.75, 3.688, -16.358], [-6.352, 8.276, -16.249], [0.198, 5.65, -16.323], [-3.992, 5.924, -16.364], [2.525, 3.32, -16.089], [-8.887, 10.809, -16.106], [-4.402, 10.23, -16.173], [0.556, 1.377, -16.056], [-6.94, 12.788, -16.0], [-3.892, 3.862, -14.863], [-4.126, 8.027, -14.866], [0.302, 3.609, -14.739], [-1.923, 5.834, -14.788], [-4.582, 12.365, -14.765], [2.221, 5.58, -14.698], [-2.182, 9.975, -14.797], [-6.556, 10.393, -14.645], [-7.185, 14.925, -14.454], [-9.094, 12.996, -14.397], [-8.83, 10.574, -13.34], [-1.87, 3.819, -13.185], [-2.045, 7.902, -13.2], [0.109, 5.782, -13.161], [-6.208, 8.14, -13.27], [-4.008, 5.942, -13.208], [-4.259, 10.107, -13.197], [0.27, 1.612, -13.058], [2.288, 3.567, -13.077], [-6.642, 12.421, -13.092], [-4.366, 12.155, -11.983], [-4.147, 7.98, -11.92], [-3.923, 3.92, -11.85], [0.168, 3.782, -11.87], [-10.717, 11.56, -11.776], [-8.266, 11.746, -11.402], [-4.026, 9.968, -10.534], [-3.951, 5.945, -10.479], [0.037, 5.843, -10.45], [0.135, 1.856, -10.437], [-7.76, 13.798, -10.353], [-7.888, 9.765, -10.191], [-2.026, 9.837, -9.138], [-1.964, 5.888, -9.102], [-1.896, 1.93, -9.095], [2.024, 2.038, -8.987], [-5.863, 9.787, -8.985], [-5.905, 13.667, -8.851], [-1.971, 7.86, -7.711], [-1.952, 3.92, -7.701], [-5.862, 7.806, -7.645], [1.957, 3.97, -7.601], [-9.786, 11.799, -7.614], [-5.891, 11.703, -7.539], [-7.816, 7.834, -6.229], [-7.855, 11.753, -6.202], [-0.003, 7.843, -6.289], [-3.904, 7.832, -6.26], [0.007, 0.016, -6.234], [-0.018, 3.932, -6.25], [-7.841, 9.802, -4.852], [-7.841, 13.722, -4.852], [-3.921, 5.881, -4.852], [-3.921, 9.802, -4.852], [0.0, 1.96, -4.852], [0.0, 5.881, -4.852], [-5.881, 5.881, -3.465], [-5.881, 9.802, -3.465], [1.96, 5.881, -3.465], [-1.96, 5.881, -3.465], [-9.802, 9.802, -3.465], [1.96, 1.96, -3.465], [-5.881, 7.841, -2.079], [-5.881, 11.762, -2.079], [-1.96, 3.921, -2.079], [-1.96, 7.841, -2.079], [-9.802, 11.762, -2.079], [1.96, 3.921, -2.079], [0.0, 7.841, -0.693], [-3.921, 7.841, -0.693], [0.0, 0.0, -0.693], [0.0, 3.921, -0.693], [-3.921, 11.762, -0.693], [-7.841, 11.762, -0.693], [-3.921, 5.881, 0.693], [-3.921, 9.802, 0.693], [0.0, 1.96, 0.693], [0.0, 5.881, 0.693], [-7.841, 9.802, 0.693], [-7.841, 13.722, 0.693], [1.96, 5.881, 2.079], [-1.96, 5.881, 2.079], [-9.802, 9.802, 2.079], [1.96, 1.96, 2.079], [-5.881, 5.881, 2.079], [-5.881, 9.802, 2.079], [-1.96, 3.921, 3.465], [-1.96, 7.841, 3.465], [-9.802, 11.762, 3.465], [1.96, 3.921, 3.465], [-5.881, 7.841, 3.465], [-5.881, 11.762, 3.465], [0.0, 0.0, 4.852], [0.0, 3.921, 4.852], [-3.921, 11.762, 4.852], [-7.841, 11.762, 4.852], [0.0, 7.841, 4.852], [-3.921, 7.841, 4.852], [-0.021, 1.97, 6.263], [0.022, 5.87, 6.262], [-7.863, 9.801, 6.224], [-7.87, 13.728, 6.244], [-3.893, 5.874, 6.243], [-3.904, 9.803, 6.225], [-5.884, 9.803, 7.567], [-9.827, 9.823, 7.612], [-1.938, 9.78, 7.61], [1.932, 1.984, 7.655], [-1.932, 5.85, 7.651], [1.961, 5.875, 7.709], [-5.928, 11.757, 8.942], [-5.844, 7.85, 8.938], [-1.912, 7.818, 9.009], [-9.854, 11.78, 9.018], [1.971, 3.905, 9.122], [-1.967, 3.926, 9.117], [-3.926, 11.764, 10.226], [-7.879, 11.771, 10.352], [-3.89, 7.833, 10.339], [-7.809, 15.61, 10.531], [-3.953, 3.978, 10.514], [0.001, 3.906, 10.519], [-7.891, 9.767, 11.607], [-3.896, 9.835, 11.602], [-7.68, 13.6, 11.907], [-4.101, 5.993, 11.871], [-0.036, 5.909, 11.866], [0.064, 1.914, 11.89], [-5.893, 9.8, 12.823], [-5.567, 13.28, 13.33], [-2.107, 6.062, 13.258], [-6.223, 6.375, 13.308], [-9.658, 13.493, 13.323], [1.973, 5.852, 13.279], [-5.142, 11.13, 14.546], [-4.211, 6.211, 14.558], [-6.627, 8.487, 14.559], [0.081, 1.86, 14.646], [-2.23, 8.152, 14.542], [-0.087, 5.955, 14.577], [-7.558, 13.378, 14.635], [-9.53, 11.435, 14.658], [2.053, 3.811, 14.638], [-2.053, 4.002, 14.578], [-4.503, 8.522, 15.918], [-7.219, 11.032, 15.964], [-2.643, 10.363, 16.057], [-9.075, 9.194, 16.106], [-7.633, 15.436, 16.24], [-0.027, 3.938, 16.214], [-4.146, 4.158, 16.139], [-9.577, 13.482, 16.312], [1.924, 5.899, 16.284], [-2.202, 6.119, 16.205], [-4.868, 10.746, 17.4], [-6.806, 8.761, 17.4], [-4.412, 6.374, 17.55], [-7.309, 13.174, 17.568], [-0.182, 6.052, 17.779], [0.081, 1.861, 17.795], [-9.286, 11.249, 17.657], [-2.441, 8.306, 17.614], [-2.136, 4.088, 17.82], [2.038, 3.825, 17.851], [-0.069, 3.982, 19.36], [-9.459, 13.378, 19.193], [-7.002, 10.913, 18.936], [-4.667, 8.581, 18.932], [-2.359, 6.263, 19.228], [1.884, 5.938, 19.364], [-7.505, 15.321, 19.174], [-5.046, 12.875, 18.945], [-2.703, 10.536, 18.943], [-0.394, 8.236, 19.212], [0.144, 1.797, 20.721], [-9.172, 11.116, 20.506], [-6.787, 8.738, 20.431], [-4.552, 6.506, 20.608], [-2.235, 4.182, 20.819], [2.102, 3.761, 20.78], [-7.202, 13.07, 20.458], [-4.822, 10.696, 20.459], [-2.587, 8.457, 20.62], [-0.281, 6.152, 20.825], [-0.057, 3.973, 22.313], [-9.362, 13.266, 22.025], [-7.005, 10.908, 21.9], [-4.706, 8.619, 22.101], [-2.458, 6.359, 22.255], [1.895, 5.917, 22.304], [-7.405, 15.229, 22.039], [-5.035, 12.873, 21.903], [-2.746, 10.577, 22.11], [-0.494, 8.329, 22.25]]}}, {"contact_face": "(100)", "contact_strains_percent": [-0.2, -4.3], "area_angstrom2": 92.2, "formula": "Ge51Pd51Si52Zn40", "electron_barrier_eV": 0.84, "hole_barrier_eV": 0.19, "interface_energy_J_per_m2": 0.84, "k_mesh": [4, 4, 1], "largest_force_eV_per_angstrom": 0.036, "relaxation_settled": true, "thickest_mixed_layer_angstrom": 0.6, "contact_atoms": 91, "contact_atoms_over_3.6_angstrom_from_the_semiconductors": 57, "structure_from_the_learned_potential": {"lattice_angstrom": [[3.921, 7.841, 0.0], [-7.841, 7.841, 0.0], [-1.092, 2.62, 37.687]], "species": ["Pd", "Pd", "Pd", "Pd", "Pd", "Pd", "Pd", "Pd", "Pd", "Pd", "Zn", "Zn", "Zn", "Zn", "Zn", "Zn", "Zn", "Zn", "Zn", "Zn", "Pd", "Pd", "Pd", "Pd", "Pd", "Pd", "Pd", "Pd", "Pd", "Pd", "Ge", "Ge", "Si", "Si", "Si", "Si", "Si", "Ge", "Ge", "Ge", "Ge", "Ge", "Ge", "Ge", "Si", "Si", "Si", "Si", "Si", "Si", "Ge", "Ge", "Ge", "Ge", "Ge", "Ge", "Si", "Si", "Si", "Si", "Si", "Si", "Ge", "Ge", "Ge", "Ge", "Ge", "Ge", "Si", "Si", "Si", "Si", "Si", "Si", "Ge", "Ge", "Ge", "Ge", "Ge", "Ge", "Si", "Si", "Si", "Si", "Si", "Si", "Ge", "Ge", "Ge", "Ge", "Ge", "Ge", "Si", "Si", "Si", "Si", "Si", "Si", "Ge", "Ge", "Ge", "Ge", "Ge", "Ge", "Si", "Si", "Si", "Si", "Si", "Si", "Ge", "Ge", "Ge", "Ge", "Ge", "Ge", "Si", "Si", "Si", "Si", "Si", "Si", "Ge", "Ge", "Ge", "Ge", "Ge", "Ge", "Pd", "Si", "Si", "Si", "Si", "Si", "Pd", "Pd", "Pd", "Pd", "Pd", "Pd", "Pd", "Pd", "Pd", "Pd", "Zn", "Zn", "Zn", "Zn", "Zn", "Zn", "Zn", "Zn", "Zn", "Zn", "Pd", "Pd", "Pd", "Pd", "Pd", "Pd", "Pd", "Pd", "Pd", "Pd", "Zn", "Zn", "Zn", "Zn", "Zn", "Zn", "Zn", "Zn", "Zn", "Zn", "Pd", "Pd", "Pd", "Pd", "Pd", "Pd", "Pd", "Pd", "Pd", "Pd", "Zn", "Zn", "Zn", "Zn", "Zn", "Zn", "Zn", "Zn", "Zn", "Zn"], "cartesian_positions_angstrom": [[-2.718, 11.008, -14.11], [-5.505, 10.2, -14.101], [1.572, 5.508, -14.105], [-1.201, 4.728, -14.122], [-1.956, 7.862, -14.128], [-3.916, 3.946, -14.061], [-4.747, 7.104, -14.059], [0.823, 8.622, -14.062], [-0.369, 1.506, -13.984], [-3.561, 14.205, -13.972], [-4.412, 12.172, -12.624], [0.484, 3.545, -12.626], [-3.743, 9.017, -12.647], [-0.177, 6.711, -12.639], [-0.941, 9.828, -12.619], [-2.99, 5.899, -12.616], [-2.156, 2.706, -12.456], [-1.761, 13.015, -12.449], [2.524, 7.599, -12.296], [-6.442, 8.098, -12.287], [-5.511, 10.296, -11.272], [1.596, 5.418, -11.269], [-1.975, 7.86, -11.206], [-2.688, 10.902, -11.11], [-1.244, 4.821, -11.123], [-0.293, 1.724, -10.847], [-3.601, 13.952, -10.77], [-0.004, 11.769, -11.037], [0.403, 9.094, -10.51], [-4.326, 6.577, -10.451], [0.03, 6.7, -9.855], [-3.951, 9.001, -9.853], [-1.582, 9.772, -9.216], [-2.318, 5.934, -9.194], [-6.334, 9.779, -9.085], [2.421, 5.882, -9.072], [-2.099, 13.735, -8.998], [-1.791, 1.959, -8.962], [-1.962, 7.86, -7.657], [-1.926, 11.714, -7.694], [-5.878, 11.75, -7.709], [-1.992, 4.025, -7.657], [-5.966, 7.854, -7.608], [2.039, 7.781, -7.582], [0.002, -0.001, -6.162], [0.005, 3.964, -6.286], [0.014, 7.82, -6.262], [-3.927, 3.924, -6.247], [-3.944, 7.864, -6.267], [-3.915, 11.721, -6.293], [0.0, 1.96, -4.852], [0.0, 5.881, -4.852], [0.0, 9.802, -4.852], [-3.921, 5.881, -4.852], [-3.921, 9.802, -4.852], [-3.921, 13.722, -4.852], [-1.96, 13.722, -3.465], [-5.881, 9.802, -3.465], [1.96, 5.881, -3.465], [1.96, 9.802, -3.465], [-1.96, 5.881, -3.465], [-1.96, 9.802, -3.465], [-5.881, 7.841, -2.079], [1.96, 3.921, -2.079], [1.96, 7.841, -2.079], [-1.96, 3.921, -2.079], [-1.96, 7.841, -2.079], [-1.96, 11.762, -2.079], [-3.921, 3.921, -0.693], [-3.921, 7.841, -0.693], [-3.921, 11.762, -0.693], [0.0, 0.0, -0.693], [0.0, 3.921, -0.693], [0.0, 7.841, -0.693], [-3.921, 5.881, 0.693], [-3.921, 9.802, 0.693], [-3.921, 13.722, 0.693], [0.0, 1.96, 0.693], [0.0, 5.881, 0.693], [0.0, 9.802, 0.693], [1.96, 9.802, 2.079], [-1.96, 5.881, 2.079], [-1.96, 9.802, 2.079], [-5.881, 5.881, 2.079], [-5.881, 9.802, 2.079], [1.96, 5.881, 2.079], [-1.96, 3.921, 3.465], [-1.96, 7.841, 3.465], [-1.96, 11.762, 3.465], [-5.881, 7.841, 3.465], [1.96, 3.921, 3.465], [1.96, 7.841, 3.465], [0.0, 0.0, 4.852], [0.0, 3.921, 4.852], [0.0, 7.841, 4.852], [-3.921, 3.921, 4.852], [-3.921, 7.841, 4.852], [-3.921, 11.762, 4.852], [0.009, 1.96, 6.231], [-0.002, 5.892, 6.247], [0.002, 9.802, 6.265], [-3.92, 5.866, 6.259], [-3.931, 9.8, 6.23], [-3.919, 13.72, 6.23], [1.972, 5.896, 7.621], [-5.882, 9.812, 7.629], [-1.994, 9.781, 7.636], [-1.98, 13.708, 7.641], [-1.926, 1.96, 7.643], [-1.954, 5.868, 7.66], [1.884, 3.945, 9.001], [-5.833, 7.848, 9.007], [2.091, 7.842, 9.03], [-2.093, 11.731, 9.032], [-1.98, 7.832, 9.052], [-1.921, 3.9, 9.068], [-0.071, 11.71, 10.277], [0.081, 7.793, 10.3], [-4.089, 11.811, 10.469], [-3.953, 7.862, 10.49], [-7.694, 7.903, 10.486], [0.036, 3.879, 10.553], [0.05, 9.76, 11.606], [-4.04, 5.741, 11.746], [0.072, 5.937, 11.81], [-3.907, 13.773, 11.852], [0.448, 1.94, 12.001], [-4.751, 10.095, 12.013], [-3.545, 8.173, 12.802], [-2.009, 5.867, 13.012], [-1.954, 12.873, 13.218], [1.977, 6.601, 13.258], [-2.334, 2.344, 13.385], [-1.467, 9.257, 13.4], [-3.144, 10.853, 13.986], [-0.68, 0.837, 14.02], [-5.837, 9.764, 14.318], [-3.864, 13.667, 14.492], [-0.414, 11.268, 14.522], [0.534, 8.211, 14.545], [-1.596, 4.236, 14.66], [1.222, 4.891, 14.71], [-4.977, 6.614, 14.755], [-2.118, 7.3, 14.868], [-4.019, 8.75, 15.91], [-6.829, 7.847, 15.963], [0.227, 2.833, 15.965], [-4.762, 11.581, 15.988], [2.228, 6.959, 16.094], [-2.105, 12.441, 16.105], [1.447, 10.05, 16.128], [-1.299, 9.411, 16.139], [-3.272, 5.373, 16.209], [-0.431, 6.112, 16.228], [-3.844, 13.638, 17.56], [-5.799, 9.695, 17.561], [-1.452, 4.104, 17.619], [-5.03, 6.673, 17.618], [1.289, 4.862, 17.623], [-0.715, 1.027, 17.631], [0.464, 8.127, 17.637], [-3.054, 10.515, 17.644], [-0.313, 11.286, 17.649], [-2.297, 7.442, 17.651], [-1.283, 9.325, 19.149], [-0.52, 6.136, 19.075], [0.278, 2.975, 19.127], [-4.798, 11.662, 19.127], [-4.044, 8.566, 19.136], [-3.236, 5.416, 19.084], [1.448, 10.058, 19.141], [2.224, 6.903, 19.092], [-6.788, 7.745, 19.122], [-2.074, 12.502, 19.096], [-2.27, 7.336, 20.612], [-1.492, 4.2, 20.609], [-0.71, 1.039, 20.652], [-5.805, 9.704, 20.614], [-5.007, 6.575, 20.626], [-0.306, 11.305, 20.599], [0.476, 8.078, 20.612], [1.246, 4.98, 20.605], [-3.836, 13.636, 20.618], [-3.045, 10.515, 20.633], [-1.27, 9.308, 22.084], [-0.524, 6.136, 22.12], [0.258, 3.024, 22.115], [-4.828, 11.67, 22.103], [-4.052, 8.536, 22.107], [-3.226, 5.362, 22.15], [1.451, 10.081, 22.106], [2.242, 6.948, 22.13], [-6.788, 7.765, 22.16], [-2.042, 12.454, 22.115]]}, "structure_relaxed_in_r2scan": {"lattice_angstrom": [[3.921, 7.841, 0.0], [-7.841, 7.841, 0.0], [-1.107, 2.623, 37.632]], "species": ["Pd", "Pd", "Pd", "Pd", "Pd", "Pd", "Pd", "Pd", "Pd", "Pd", "Zn", "Zn", "Zn", "Zn", "Zn", "Zn", "Zn", "Zn", "Zn", "Zn", "Pd", "Pd", "Pd", "Pd", "Pd", "Pd", "Pd", "Pd", "Pd", "Pd", "Ge", "Ge", "Si", "Si", "Si", "Si", "Si", "Ge", "Ge", "Ge", "Ge", "Ge", "Ge", "Ge", "Si", "Si", "Si", "Si", "Si", "Si", "Ge", "Ge", "Ge", "Ge", "Ge", "Ge", "Si", "Si", "Si", "Si", "Si", "Si", "Ge", "Ge", "Ge", "Ge", "Ge", "Ge", "Si", "Si", "Si", "Si", "Si", "Si", "Ge", "Ge", "Ge", "Ge", "Ge", "Ge", "Si", "Si", "Si", "Si", "Si", "Si", "Ge", "Ge", "Ge", "Ge", "Ge", "Ge", "Si", "Si", "Si", "Si", "Si", "Si", "Ge", "Ge", "Ge", "Ge", "Ge", "Ge", "Si", "Si", "Si", "Si", "Si", "Si", "Ge", "Ge", "Ge", "Ge", "Ge", "Ge", "Si", "Si", "Si", "Si", "Si", "Si", "Ge", "Ge", "Ge", "Ge", "Ge", "Ge", "Pd", "Si", "Si", "Si", "Si", "Si", "Pd", "Pd", "Pd", "Pd", "Pd", "Pd", "Pd", "Pd", "Pd", "Pd", "Zn", "Zn", "Zn", "Zn", "Zn", "Zn", "Zn", "Zn", "Zn", "Zn", "Pd", "Pd", "Pd", "Pd", "Pd", "Pd", "Pd", "Pd", "Pd", "Pd", "Zn", "Zn", "Zn", "Zn", "Zn", "Zn", "Zn", "Zn", "Zn", "Zn", "Pd", "Pd", "Pd", "Pd", "Pd", "Pd", "Pd", "Pd", "Pd", "Pd", "Zn", "Zn", "Zn", "Zn", "Zn", "Zn", "Zn", "Zn", "Zn", "Zn"], "cartesian_positions_angstrom": [[-2.72, 11.004, -14.065], [-5.51, 10.205, -14.077], [1.588, 5.487, -14.075], [-1.188, 4.723, -14.074], [-1.956, 7.866, -14.114], [-3.911, 3.946, -14.015], [-4.745, 7.102, -14.02], [0.83, 8.621, -14.02], [-0.36, 1.497, -13.939], [-3.562, 14.193, -13.932], [-4.409, 12.154, -12.592], [0.487, 3.54, -12.6], [-3.746, 9.003, -12.639], [-0.168, 6.726, -12.634], [-0.95, 9.824, -12.616], [-2.977, 5.902, -12.614], [-2.156, 2.717, -12.45], [-1.758, 12.998, -12.442], [2.531, 7.587, -12.278], [-6.45, 8.082, -12.262], [-5.517, 10.271, -11.261], [1.597, 5.413, -11.258], [-1.974, 7.862, -11.208], [-2.689, 10.858, -11.068], [-1.24, 4.851, -11.099], [-0.319, 1.747, -10.845], [-3.58, 13.907, -10.774], [-0.003, 11.766, -11.02], [0.421, 9.084, -10.554], [-4.35, 6.588, -10.502], [0.04, 6.694, -9.831], [-3.961, 8.999, -9.812], [-1.509, 9.787, -9.203], [-2.379, 5.919, -9.193], [-6.371, 9.796, -9.075], [2.443, 5.871, -9.066], [-2.081, 13.738, -8.986], [-1.819, 1.964, -8.948], [-1.962, 7.858, -7.675], [-1.917, 11.718, -7.688], [-5.884, 11.752, -7.702], [-2.0, 4.026, -7.647], [-5.953, 7.864, -7.609], [2.02, 7.775, -7.579], [0.002, -0.003, -6.161], [0.006, 3.968, -6.273], [0.004, 7.821, -6.247], [-3.929, 3.924, -6.23], [-3.939, 7.863, -6.255], [-3.918, 11.718, -6.285], [0.0, 1.96, -4.852], [0.0, 5.881, -4.852], [0.0, 9.802, -4.852], [-3.921, 5.881, -4.852], [-3.921, 9.802, -4.852], [-3.921, 13.722, -4.852], [-1.96, 13.722, -3.465], [-5.881, 9.802, -3.465], [1.96, 5.881, -3.465], [1.96, 9.802, -3.465], [-1.96, 5.881, -3.465], [-1.96, 9.802, -3.465], [-5.881, 7.841, -2.079], [1.96, 3.921, -2.079], [1.96, 7.841, -2.079], [-1.96, 3.921, -2.079], [-1.96, 7.841, -2.079], [-1.96, 11.762, -2.079], [-3.921, 3.921, -0.693], [-3.921, 7.841, -0.693], [-3.921, 11.762, -0.693], [0.0, 0.0, -0.693], [0.0, 3.921, -0.693], [0.0, 7.841, -0.693], [-3.921, 5.881, 0.693], [-3.921, 9.802, 0.693], [-3.921, 13.722, 0.693], [0.0, 1.96, 0.693], [0.0, 5.881, 0.693], [0.0, 9.802, 0.693], [1.96, 9.802, 2.079], [-1.96, 5.881, 2.079], [-1.96, 9.802, 2.079], [-5.881, 5.881, 2.079], [-5.881, 9.802, 2.079], [1.96, 5.881, 2.079], [-1.96, 3.921, 3.465], [-1.96, 7.841, 3.465], [-1.96, 11.762, 3.465], [-5.881, 7.841, 3.465], [1.96, 3.921, 3.465], [1.96, 7.841, 3.465], [0.0, 0.0, 4.852], [0.0, 3.921, 4.852], [0.0, 7.841, 4.852], [-3.921, 3.921, 4.852], [-3.921, 7.841, 4.852], [-3.921, 11.762, 4.852], [0.01, 1.961, 6.229], [-0.002, 5.894, 6.247], [0.005, 9.804, 6.263], [-3.92, 5.865, 6.259], [-3.927, 9.8, 6.229], [-3.918, 13.72, 6.229], [1.973, 5.898, 7.617], [-5.879, 9.809, 7.62], [-1.985, 9.784, 7.631], [-1.978, 13.708, 7.639], [-1.926, 1.964, 7.638], [-1.954, 5.871, 7.66], [1.89, 3.94, 8.989], [-5.838, 7.848, 8.999], [2.092, 7.846, 9.023], [-2.089, 11.734, 9.028], [-1.973, 7.838, 9.048], [-1.919, 3.906, 9.066], [-0.07, 11.709, 10.277], [0.089, 7.801, 10.3], [-4.082, 11.808, 10.456], [-3.947, 7.867, 10.463], [-7.699, 7.914, 10.475], [0.042, 3.879, 10.539], [0.055, 9.765, 11.622], [-4.031, 5.747, 11.748], [0.086, 5.938, 11.806], [-3.905, 13.774, 11.836], [0.445, 1.944, 11.996], [-4.742, 10.088, 11.996], [-3.541, 8.174, 12.784], [-1.984, 5.834, 13.011], [-1.965, 12.864, 13.229], [2.01, 6.638, 13.273], [-2.289, 2.37, 13.362], [-1.491, 9.265, 13.403], [-3.152, 10.857, 14.013], [-0.664, 0.851, 14.041], [-5.828, 9.784, 14.303], [-3.862, 13.682, 14.506], [-0.404, 11.256, 14.502], [0.53, 8.241, 14.51], [-1.598, 4.226, 14.704], [1.188, 4.915, 14.684], [-4.933, 6.592, 14.738], [-2.107, 7.299, 14.854], [-4.016, 8.762, 15.897], [-6.803, 7.841, 15.934], [0.239, 2.829, 15.969], [-4.787, 11.59, 15.958], [2.212, 6.969, 16.077], [-2.088, 12.437, 16.082], [1.446, 10.043, 16.128], [-1.296, 9.42, 16.131], [-3.254, 5.383, 16.227], [-0.447, 6.123, 16.243], [-3.843, 13.628, 17.529], [-5.8, 9.682, 17.546], [-1.444, 4.095, 17.625], [-5.034, 6.683, 17.599], [1.287, 4.85, 17.589], [-0.709, 1.012, 17.612], [0.459, 8.126, 17.616], [-3.062, 10.543, 17.614], [-0.307, 11.304, 17.637], [-2.312, 7.467, 17.637], [-1.288, 9.346, 19.122], [-0.534, 6.142, 19.057], [0.278, 2.967, 19.124], [-4.802, 11.66, 19.11], [-4.042, 8.581, 19.128], [-3.228, 5.424, 19.075], [1.439, 10.053, 19.12], [2.222, 6.896, 19.058], [-6.796, 7.737, 19.112], [-2.072, 12.506, 19.076], [-2.274, 7.349, 20.603], [-1.497, 4.194, 20.61], [-0.716, 1.035, 20.644], [-5.807, 9.697, 20.607], [-5.01, 6.579, 20.608], [-0.309, 11.306, 20.6], [0.469, 8.086, 20.59], [1.236, 4.983, 20.573], [-3.839, 13.632, 20.598], [-3.052, 10.521, 20.62], [-1.268, 9.308, 22.071], [-0.534, 6.136, 22.09], [0.254, 3.021, 22.096], [-4.847, 11.68, 22.078], [-4.061, 8.53, 22.098], [-3.229, 5.37, 22.137], [1.441, 10.075, 22.093], [2.232, 6.939, 22.095], [-6.797, 7.753, 22.143], [-2.044, 12.466, 22.102]]}}], "notes_on_the_results": {"notes": ["the search could add or remove atoms at the chemical potentials given, as if from a reservoir, and the interface energy includes what that gained; had the two crystals been their only source, with pure elements left over, the same cells would give 1.33 J/m², or less if those elements reacted in turn"]}, "run_times": ["structure search with the learned potential PET-MAD, 8 runs (92 to 204 atoms): 644 to 1,337 s each on 16 vCPUs (AMD EPYC).", "r²SCAN relaxation in our DFT code, 4 runs (140 to 204 atoms): 135 to 384 s each on 16 vCPUs (AMD EPYC, Intel Xeon).", "r²SCAN single point in our DFT code (140 atoms): 734 s on 16 vCPUs (AMD EPYC).", "r²SCAN single point in our DFT code, 3 runs (169 to 204 atoms): 179 to 247 s each on 60 vCPUs (AMD EPYC, Intel Xeon)."]}